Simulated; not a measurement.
{"formula": "ScSnO2F", "space_group": "P4mm", "property": "infrared spectrum", "method": {"name": "r²SCAN, from the harmonic vibrations at Γ and the Born charges", "program": "dft", "known_error": "In our tests of r²SCAN on 200 measured infrared and Raman lines of 41 crystals, half of the frequencies were within 1.6% and nine in ten within 7%, soft ones worst, but no intensity was compared with a measurement."}, "notes": ["By symmetry, the optical modes are B1, seen in Raman spectra alone; and 3A1 + 4E, seen in both Raman and infrared spectra.", "Only a few kinds of bond are examined in naming a mode's motion, so it may also stretch others.", "The lines are at their harmonic, transverse frequencies. Stability away from Γ wasn't calculated. Intensities are areas, averaged over directions and for a mole of the formula as it's written. A relative one has the largest as 100, and is null where symmetry forbids the line. Brackets give the direction of the field that is absorbed. Only the main shares of the kinetic energy are given.", "The values leave out spin–orbit coupling.", "The remaining notes are on the crystal's structure and ground state.", "The gap in r²SCAN is typically 20 to 30% too narrow, by our tests."], "structure": {"cell": {"a": 3.947, "c": 4.719}, "sites": [["Sc", "1a", 0, 0, 0], ["Sn", "1b", 0.5, 0.5, 0.3815], ["O", "2c", 0.5, 0, 0.1313], ["F", "1a", 0, 0, 0.5843]], "relaxed_in": "r²SCAN", "starting_structure": "a calculated one from the Open Quantum Materials Database"}, "values": {"infrared_active_lines": 7, "strongest_line_cm-1": 287, "its_intensity_km_per_mol": 1884, "total_intensity_km_per_mol": 4456, "highest_polar_longitudinal_frequency_cm-1": 653, "lines": [{"frequency_cm-1": 108, "symmetry": "E (⊥ c)", "relative_intensity": 42, "raman_active": true, "kinetic_energy": "Sn 39%, F 36%, O 15%"}, {"frequency_cm-1": 191, "symmetry": "E (⊥ c)", "relative_intensity": 1, "raman_active": true, "kinetic_energy": "F 54%, Sc 29%"}, {"frequency_cm-1": 217, "symmetry": "A1 (∥ c)", "relative_intensity": 0, "raman_active": true, "kinetic_energy": "Sn 40%, Sc 34%, F 24%"}, {"frequency_cm-1": 287, "symmetry": "E (⊥ c)", "relative_intensity": 100, "raman_active": true, "kinetic_energy": "O 67%, Sc 31%"}, {"frequency_cm-1": 314, "symmetry": "B1", "relative_intensity": null, "raman_active": true, "kinetic_energy": "O 100%"}, {"frequency_cm-1": 398, "symmetry": "A1 (∥ c)", "relative_intensity": 36, "raman_active": true, "kinetic_energy": "O 74%, Sc 22%"}, {"frequency_cm-1": 471, "symmetry": "A1 (∥ c)", "relative_intensity": 10, "raman_active": true, "kinetic_energy": "F 67%, Sc 23%", "motion": "stretches Sc–F"}, {"frequency_cm-1": 530, "symmetry": "E (⊥ c)", "relative_intensity": 47, "raman_active": true, "kinetic_energy": "O 91%", "motion": "stretches Sc–O"}]}, "ground_state": {"method": "r²SCAN", "program": "dft", "energy_above_hull_meV_per_atom": 128, "magnetic_order": "none"}, "notes_on_the_results": {"notes": ["The Born charges, as means over directions and each element's atoms, are 3.93 for Sc, 3.04 for Sn, −2.67 for O and −1.62 for F. A line's dipole needn't follow from the mean Born charges, since their principal values run from 1.87 to 3.63 for Sn, from −3.21 to −1.71 for O and from −2.04 to −1.41 for F."]}, "run_times": {"this_property": ["r²SCAN DFPT Γ-point phonons, permittivity and Born charges with their ground state (5 atoms, 128 k-points, further k-points of its own for the field's response): 36 s on 4 vCPUs (Intel Xeon)."]}}